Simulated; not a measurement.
{"formula": "Rb3ErF6", "space_group": "Fm-3m", "property": "relaxed structure and formation energy", "method": {"name": "r²SCAN", "program": "our DFT code", "known_error": "On compounds of trivalent lanthanides with 4f in the core in our tests, it missed measured volumes by 1.5% and five formation enthalpies by 0.1 eV per atom on average. Its competing phases and elements may have used any of our builds. Put on one zero, their energies agreed within 0.13 meV per atom in nine of ten, but about one magnetic run in fifty ended in another state."}, "notes": ["A learned potential took the relaxation's first steps, and DFT finished it. No distortion of lower symmetry was looked for, except any that an order of spins or orbitals brings, so the crystal may be unstable against one.", "The hull is built from a list of measured and predicted phases of these elements, in the same method. Most of those were relaxed by a learned potential and then loosely by DFT, which in a few left the potential's cell as it was.", "A label such as Rb1 counts that element's sites, in the structure's order.", "The formation energy is relative to bcc Rb, hcp Er (taken without spin, though weak 5d moments would lower that metal by about 20 meV per atom in r²SCAN with 4f frozen) and F₂ molecules.", "The relaxed crystal is itself among the listed phases, one from the Materials Project.", "Er is calculated as trivalent, with its 4f electrons held in the core, so their moment and levels are left out. Its PAW file is pslibrary's, regenerated with an added f projector that was set by agreement with VASP.", "Holding 4f in the core leaves false steps in formation energy from one lanthanide to the next. The energy above the hull mostly cancels these steps. A frozen 4f shell overstates the lanthanides' contraction. In our r²SCAN tests against measured cells, insulators' volumes were typically 2% too large with Pr or Nd and 1 to 2% too small with Dy to Tm, against 0.5% too large with Y, La or Lu.", "The gap in r²SCAN is usually too narrow, but the 4f levels that are left out, above all Pr's and Tb's, can really lie inside a wide gap, and make the real one narrower still."], "structure": {"cell": {"a": 9.51}, "sites": [["Rb", "4a", 0, 0, 0], ["Rb", "8c", 0.25, 0.25, 0.25], ["Er", "4b", 0.5, 0.5, 0.5], ["F", "24e", 0.2759, 0, 0]], "relaxed_in": "r²SCAN", "before_relaxation": {"source": "a calculated one from the Materials Project", "space_group": "Fm-3m", "cell": {"a": 9.485}, "sites": [["Rb", "4a", 0, 0, 0], ["Rb", "8c", 0.25, 0.25, 0.25], ["Er", "4b", 0.5, 0.5, 0.5], ["F", "24e", 0.2755, 0, 0]]}}, "values": {"formation_energy_eV_per_atom": -3.539, "energy_above_hull_meV_per_atom": 57, "band_gap_eV": 6.66, "gap_is_direct": true, "least_direct_gap_eV": 6.66, "density_g_per_cm3": 4.15, "volume_Å3_per_atom": 21.5, "magnetic_order_without_4f_moments": "none", "dimensions_of_bonding": 3, "is_polar": false, "nearest_neighbours_Å": {"Er–F": 2.13, "Rb–F": 2.62}, "neighbours": {"Rb1": "6 F at 2.62 Å [RbF₆ octahedron]", "Rb2": "12 F at 3.37 Å [RbF₁₂ cuboctahedron]", "Er": "6 F at 2.13 Å [ErF₆ octahedron]", "F": "1 Er at 2.13 Å and 5 Rb (1 at 2.62 and 4 at 3.37 Å)"}, "lowest_mixture_of_other_formulas": [{"formula": "Rb2ErF5", "space_group": "Pnma", "share_of_atoms": 0.8, "formation_energy_eV_per_atom": -3.778, "structure_is_by_analogy": true}, {"formula": "RbF", "space_group": "Fm-3m", "share_of_atoms": 0.2, "formation_energy_eV_per_atom": -2.87, "structure_is_from": "the Materials Project"}], "energy_above_that_mixture_meV_per_atom": 57}, "notes_on_the_results": {"notes": ["Another structure of this formula, one from Alexandria in space group P2_1/c, lies 52 meV per atom below the crystal. That structure has a formation energy of −3.591 eV per atom and 20.7 Å³ per atom, and is listed with 20 atoms in its primitive cell. On its own mesh of k-points, that structure's gap is 7.1 eV in r²SCAN.", "No moments survive from a start with parallel spins.", "The band gap is direct, at Γ. The valence bands are as high at X, to within 0.01 eV."]}, "run_times": {"relaxation_and_ground_state": ["The learned potential PET-OMat, first guess at the structure, which DFT may not use (10 atoms): 11 s on 4 vCPUs (AMD EPYC).", "Our DFT code, r²SCAN single point, 2 runs (10 atoms): 9 s (6×6×6 k-mesh) and 10 s (4×4×4 k-mesh, spin-polarised) on 4 vCPUs (Intel Xeon).", "Our DFT code, r²SCAN relaxation (10 atoms, 4×4×4 k-mesh, 5 steps): 11 s on 4 vCPUs (Intel Xeon).", "Our DFT code, r²SCAN single point with band energies, 2 runs (10 atoms, 4×4×4 k-mesh): 7 s (bands at 9 k-points) and 10 s (bands at 21 k-points) on 4 vCPUs (Intel Xeon).", "Together these used 3.9 vCPU-minutes."]}}